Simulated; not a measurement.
{"formula": "SrSnO3", "space_group": "Imma", "property": "point defect", "of": {"defect": "Sm on Sr's site"}, "method": {"name": "HSE06 supercell at one k-point, with the atoms relaxed from where r²SCAN left them after a search in PBEsol, and corrected for its size, with r²SCAN's changes of energy in a larger supercell of 130 atoms, with the 4f electrons of Sm held in the core, as many as Sm³⁺ has", "program": "VASP 6.6.1, with our DFT code for the band gap and the permittivities, and pydefect 0.10.1 for the correction", "known_error": "This sort of defect wasn't checked systematically, but donors' levels deeper than 0.1 eV were 0.3 eV from measured ones on average, and anion vacancies' 0.5 eV; any level at which the 4f shell of Sm gains or loses an electron is missing, and so is any charge that needs one; those tests had no larger supercell and no relaxation in the hybrid."}, "notes": ["Charges from +1 to −1 were calculated, in a supercell of 60 atoms whose images lie 9.9 Å apart. There, at one mean-value k-point, away from Γ, VASP relaxed 13 defect structures with PBEsol, and then, with r²SCAN, the best at each charge that the defect held. A relaxation stops, often at its first step in the second functional, once it is predicted to gain under 4 meV more in the first or 8 meV in the second, and that gain is counted. One that runs out of steps may have up to 50 meV left. The size correction (after Kumagai and Oba) uses a static permittivity of 13 to 22 by axis.", "Only the nearest neighbours are listed, so longer bonds may be left out.", "The remaining notes are on the crystal's structure and ground state.", "The gap in r²SCAN is typically 20 to 30% too narrow, by our tests."], "caution": "Some of these results are doubtful; see the notes after them.", "values": {"host_band_gap_eV": 3.47, "stable_charges": [1, 0], "further_charges_may_be_stable": true, "transition_levels": [{"charges": "+1/0", "above_valence_band_eV": 3.45, "below_conduction_band_eV": 0.02, "kind": "shallow donor"}]}, "structure": {"cell": {"a": 5.717, "b": 8.051, "c": 5.763}, "sites": [["Sr", "4e", 0, 0.25, 0.4927], ["Sn", "4a", 0, 0, 0], ["O", "4e", 0, 0.25, 0.9268], ["O", "8g", 0.25, 0.0402, 0.25]], "relaxed_in": "r²SCAN", "starting_structure": "a calculated one from the Materials Project"}, "ground_state": {"method": "r²SCAN", "program": "our DFT code", "energy_above_hull_meV_per_atom": 0, "magnetic_order": "none"}, "notes_on_the_results": {"notes": ["The perfect crystal gains by a distortion that a defect or a carrier set off in another calculation, so it is probably unstable at 0 K, and these numbers are for the undistorted form.", "VASP then relaxed the perfect cell and two of the defect's structures in HSE06, on the same lattice. The perfect cell's atoms hardly moved. The valence-band top is the perfect cell's highest level, moved by r²SCAN's step from its k-point to the true top, and the gap of 3.5 eV is HSE06's by our DFT code. These values leave out spin–orbit coupling, which hardly changes the ground state's gap.", "With r²SCAN, VASP also relaxed the states that are stable or nearly so in a larger supercell, of 130 atoms whose images lie 12.7 Å apart, and corrected them likewise. That changed their energies by 0.00 eV at +1. HSE06 wasn't run in that cell, and its energies at those charges are given the same changes.", "As the Fermi level rises through the gap, the defect's charge goes from +1 to 0. (+1/0) is shallow: no deeper state of its electron was found, and a hydrogen-like model with a calculated band mass of 0.34 free-electron masses binds it by roughly 0.017 eV. No negative state was found to be stable in the gap.", "Counting from the valence-band top, the study from r²SCAN's energies, in the same gap, has (+1/0) shallow, about 0.017 eV from the conduction-band bottom by a hydrogen-like model.", "At a charge of +1, it has 7 O at 2.39 to 2.77 Å, where Sr had 7 O at 2.50 to 2.90 Å.", "In HSE06 some of the charge is in a band at a charge of 0, so that state is left out.", "The defect's own relaxation in HSE06 gained 0.01 eV at +1.", "The 4f electrons of Sm are held in the core, so any band edge, level or trapping that they would bring is left out. At a charge of −1 the extra electrons spread widely from each of the search's usual starting structures that settled in PBEsol, whose conduction band lies too low. So four distorted starting structures were relaxed again at a k-point where that band lies 1.22 eV higher. None gave a settled structure with those electrons localised in the gap. A DX centre isn't ruled out.", "These further numbers aren't settled. A state at a charge of 0 isn't counted, since some of the charge is in a band. If it is counted, then by HSE06's own states, at +1 and 0, (+1/0) lies 0.59 eV inside the conduction band. The energy of so spread an electron depends on the cell. At its one k-point, the perfect crystal's lowest empty level lies 0.91 eV above the conduction-band bottom, and the electron gains up to 0.16 eV by exchange with itself.", "A shallow level's depth isn't the hybrid's own, since the model takes its mass and permittivity from the study in r²SCAN. HSE06 often makes so wide a gap too narrow, by a few tenths of an eV or, in the widest, by over 2 eV, so levels may lie further from one edge or both than is given, and one just inside the true gap may be missed.", "Another form of this crystal is 4 meV per atom lower, so this one may be unstable to a distortion that this supercell can't hold."]}, "run_times": {"this_property": ["Our DFT code, r²SCAN single point (10 atoms, 4×4×4 k-mesh): 7 s on 4 vCPUs (AMD EPYC).", "Our DFT code, HSE06 single point with band energies (10 atoms, 4×4×4 k-mesh, bands at 1 k-point): 32 s on 16 vCPUs (AMD EPYC).", "Our DFT code, r²SCAN single point with band energies (10 atoms, 5×5×5 k-mesh, bands at 4 k-points): 8 s on 4 vCPUs (AMD EPYC).", "Our DFT code, r²SCAN DFPT Γ-point phonons, permittivity and Born charges with their ground state (10 atoms, 5×5×5 k-mesh, further k-points of its own for the field's response): 25 s on 16 vCPUs (AMD EPYC).", "pydefect, finite-size charge corrections, 14 runs: 2 to 3 s each on 4 vCPUs, summing to 30 s.", "Its runs, timed or not, include those on the perfect crystal, and the semilocal search for the defect's structures."]}}